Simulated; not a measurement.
{"formula": "NaLi2CeBr6", "space_group": "R3", "property": "magnetic ground state among collinear orders", "method": {"name": "r²SCAN+U (U = 1 eV on Ce)", "program": "dft", "known_error": "On oxides and halides of Ce and uranium we have tested it on only two measured magnets, which are too few to give its error."}, "notes": ["The moments are spins alone, and a site's is that within a sphere whose radius is about 0.4 of its atom's shortest bond.", "The electrons with a U may settle in several states, and this is the lowest that a search found in this cell. The moment on Ce is the spin alone, without the orbital moment, which opposes the spin and is usually larger.", "In our tests on UO₂, CeO₂ and CeF₃, the gap in r²SCAN+U was about 1 to 3 eV too narrow (against the measured gaps in Chen and Kaltsoyannis, J. Phys. Chem. C 126, 11426, 2022; Lukens et al., Chemical Science, 2023; and Itoh et al., Journal of Luminescence, 2009)."], "caution": "Some of these results are doubtful; see the notes after them.", "structure": {"cell": {"a": 7.148, "c": 19.485}, "sites": [["Na", "3a", 0, 0, 0], ["Li", "3a", 0, 0, 0.1994], ["Li", "3a", 0, 0, 0.7016], ["Ce", "3a", 0, 0, 0.5055], ["Br", "9b", 0.0335, 0.3417, 0.7703], ["Br", "9b", 0.0409, 0.7007, 0.2704]], "relaxed_in": "r²SCAN+U (U = 1 eV on Ce)", "starting_structure": "a calculated one from the Alexandria database"}, "values": {"magnetic_order": "ferromagnetic", "kind_of_order_is_decided_in_this_method": false, "net_moment_μB_per_formula_unit": 1.0, "magnetisation_T": 0.041, "site_moments_μB": {"Ce": 1.01}}, "ground_state": {"method": "r²SCAN+U", "program": "dft", "energy_above_hull_meV_per_atom": 28}, "notes_on_the_results": {"notes": ["The magnetic order is undecided, since the lowest states are too close to rank with confidence. One of them has opposed spins and no net moment, and the values are for another. The spins lie 7.1 Å or more apart and hardly couple, so they would be paramagnetic at all but the lowest temperatures.", "This is the lowest state found from five collinear starts. With the full k-points, and relaxed only where that promised a gain, the best other state, in which the share of Ce–Ce pairs that are opposed is none at 7.15 Å and all at 7.70 Å, lies within 0.1 meV per Ce of it."]}}